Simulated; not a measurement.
{"formula": "Zn2SiO5", "space_group": "Imm2", "property": "phonon spectrum", "method": {"name": "harmonic phonons by finite displacements in r²SCAN", "program": "The DFT code for the forces and phonopy 4.13 for the interpolation, with our own scripts for the force constants and sums", "known_error": "In our tests of r²SCAN on insulators without moments, the highest optical frequency at Γ, without any longitudinal shift, was typically 1.3% from the measured one (91 crystals) and the entropy at 298 K 1.2% (62), with nine in ten within about 6 and 4%, but one soft polar mode was 30% too low."}, "notes": ["The force constants are from frozen waves at 5 distinct wavevectors, on a superlattice that is at least 10 Å across.", "The LO–TO splitting is from Born charges and ε∞ found by perturbation theory with r²SCAN.", "The optical frequencies at Γ are without the shift of the longitudinal modes.", "The sums over the modes are given whether or not the crystal survives to each temperature, and leave out anharmonicity and thermal expansion.", "An instability between the calculated wavevectors could be missed, as could a weak one to a uniform strain.", "The Debye temperature is that of a Debye spectrum with the same mean frequency, and can lie far from the usual one, which rests on the sound waves.", "The dispersion's lines are in the reciprocal axes of the conventional cell, and run from Γ up to the wave that doubles the primitive cell. A point with * is interpolated, which is least sure for the lowest branches, and can make a real mode imaginary. At ζ = 0 the longitudinal modes have their shift for that direction.", "Wavevectors q are in the reciprocal axes of the conventional cell. After ≡ comes the shortest equivalent one.", "The remaining notes are on the crystal's structure and ground state.", "The gap in r²SCAN is typically 20 to 30% too narrow, by our tests."], "structure": {"cell": {"a": 7.685, "b": 11.145, "c": 5.067}, "sites": [["Zn", "8e", 0.2239, 0.1546, 0], ["Si", "4d", 0, 0.1375, 0.4896], ["O", "2a", 0, 0, 0.379], ["O", "2b", 0, 0.5, 0.3185], ["O", "4c", 0.3478, 0, 0.9862], ["O", "4d", 0, 0.1441, 0.8091], ["O", "8e", 0.1731, 0.1994, 0.3671]], "relaxed_in": "r²SCAN", "starting_structure": "a calculated one from the Alexandria database"}, "values": {"has_imaginary_modes": false, "highest_frequency_cm-1": 1107, "optical_frequencies_at_gamma_cm-1": [98, 105, 120, 123, 131, 136, 136, 166, 166, 168, 177, 191, 209, 212, 227, 234, 238, 276, 289, 308, 334, 357, 377, 421, 429, 478, 510, 522, 524, 526, 553, 569, 571, 575, 608, 678, 690, 864, 901, 931, 936, 947, 950, 983, 1073], "highest_longitudinal_frequency_at_gamma_cm-1": 1107, "frequencies_at_zone_boundary_cm-1": {"q = (0, 0, 1) ≡ (0, 1, 0)": [51, 66, 76, 85, 105, 108, 118, 124, 135, 152, 159, 163, 168, 177, 191, 209, 212, 225, 238, 243, 293, 295, 309, 329, 351, 390, 398, 431, 497, 515, 528, 534, 538, 564, 566, 571, 577, 589, 677, 705, 883, 901, 931, 933, 939, 974, 993, 1100], "q = (1/2, 1/2, 0)": [55, 67, 70, 75, 90, 111, 130, 131, 145, 156, 164, 165, 170, 176, 185, 192, 216, 221, 226, 250, 288, 304, 306, 336, 341, 390, 414, 437, 481, 515, 521, 526, 538, 554, 568, 577, 586, 615, 676, 702, 870, 901, 930, 941, 958, 980, 981, 1091], "q = (0, 1/2, 1/2)": [67, 72, 90, 104, 105, 121, 126, 126, 136, 146, 148, 150, 167, 171, 183, 187, 214, 232, 238, 243, 285, 299, 319, 344, 352, 395, 414, 421, 483, 516, 522, 526, 527, 549, 570, 575, 580, 612, 673, 699, 871, 901, 942, 956, 959, 974, 999, 1073], "q = (1/2, 0, 1/2)": [72, 85, 97, 100, 106, 109, 120, 124, 134, 142, 155, 158, 166, 173, 174, 196, 215, 230, 238, 246, 289, 298, 310, 346, 347, 395, 415, 417, 486, 517, 519, 525, 525, 551, 564, 581, 598, 608, 664, 703, 871, 901, 942, 949, 956, 980, 999, 1070]}, "dispersion_cm-1": {"(ζ, 0, 0)": {"ζ = 0": [0, 0, 0, 98, 105, 120, 123, 131, 136, 137, 166, 168, 170, 177, 194, 209, 212, 227, 234, 261, 276, 306, 308, 334, 357, 377, 428, 429, 478, 510, 522, 524, 526, 553, 570, 575, 608, 613, 690, 692, 864, 901, 931, 947, 950, 983, 1001, 1073], "ζ = 1/2*": [64, 64, 70, 85, 91, 99, 128, 130, 148, 154, 155, 162, 169, 183, 189, 208, 212, 216, 218, 263, 290, 299, 307, 339, 341, 386, 415, 429, 485, 515, 521, 526, 541, 548, 573, 576, 599, 602, 679, 701, 870, 901, 930, 941, 959, 968, 997, 1084], "ζ = 1": [51, 66, 76, 85, 105, 108, 118, 124, 135, 152, 159, 163, 168, 177, 191, 209, 212, 225, 238, 243, 293, 295, 309, 329, 351, 390, 398, 431, 497, 515, 528, 534, 538, 564, 566, 571, 577, 589, 677, 705, 883, 901, 931, 933, 939, 974, 993, 1100]}, "(0, ζ, 0)": {"ζ = 0": [0, 0, 0, 98, 105, 120, 123, 134, 136, 137, 166, 166, 168, 177, 191, 212, 224, 227, 238, 241, 276, 289, 313, 334, 357, 377, 421, 449, 478, 510, 524, 526, 538, 553, 569, 571, 575, 636, 678, 690, 882, 901, 931, 936, 950, 965, 983, 1107], "ζ = 1/2*": [33, 43, 71, 95, 101, 113, 114, 124, 137, 146, 155, 166, 174, 181, 195, 202, 222, 224, 240, 241, 286, 287, 312, 341, 346, 381, 412, 441, 488, 512, 526, 531, 537, 558, 568, 569, 573, 616, 677, 700, 883, 901, 932, 934, 944, 970, 988, 1103], "ζ = 1": [51, 66, 76, 85, 105, 108, 118, 124, 135, 152, 159, 163, 168, 177, 191, 209, 212, 225, 238, 243, 293, 295, 309, 329, 351, 390, 398, 431, 497, 515, 528, 534, 538, 564, 566, 571, 577, 589, 677, 705, 883, 901, 931, 933, 939, 974, 993, 1100]}, "(0, 0, ζ)": {"ζ = 0": [0, 0, 0, 98, 105, 120, 128, 131, 136, 137, 166, 166, 168, 179, 191, 209, 212, 227, 234, 238, 289, 308, 321, 334, 357, 377, 421, 429, 480, 510, 522, 524, 526, 569, 571, 575, 579, 608, 678, 703, 864, 901, 936, 941, 947, 983, 1017, 1073], "ζ = 1/2*": [67, 74, 88, 109, 109, 116, 120, 126, 135, 142, 149, 163, 166, 170, 171, 194, 213, 230, 241, 241, 290, 302, 311, 348, 352, 395, 415, 420, 485, 516, 521, 525, 526, 549, 574, 577, 579, 609, 674, 701, 871, 901, 942, 955, 960, 973, 1001, 1071], "ζ = 1": [51, 66, 76, 85, 105, 108, 118, 124, 135, 152, 159, 163, 168, 177, 191, 209, 212, 225, 238, 243, 293, 295, 309, 329, 351, 390, 398, 431, 497, 515, 528, 534, 538, 564, 566, 571, 577, 589, 677, 705, 883, 901, 931, 933, 939, 974, 993, 1100]}}, "density_of_states": {"bin_width_cm-1": 100, "percent_of_modes": [9, 24, 12, 10, 6, 17, 5, 1, 2, 12, 2, 0]}, "mean_frequency_cm-1": 424, "mean_frequency_by_element_cm-1": {"Zn": 188, "Si": 597, "O": 484}, "debye_temperature_of_the_mean_frequency_K": 813, "widest_gap_cm-1": 159, "branch_groups": [{"branches": 20, "range_cm-1": [0, 263], "kinetic_energy_percent": {"Zn": 50, "O": 44}}, {"branches": 3, "range_cm-1": [276, 321], "kinetic_energy_percent": {"O": 64, "Zn": 28}}, {"branches": 2, "range_cm-1": [329, 357], "kinetic_energy_percent": {"O": 65, "Si": 22, "Zn": 13}}, {"branches": 3, "range_cm-1": [377, 449], "kinetic_energy_percent": {"O": 63, "Si": 26, "Zn": 11}}, {"branches": 1, "range_cm-1": [478, 497], "kinetic_energy_percent": {"O": 79, "Si": 17}}, {"branches": 9, "range_cm-1": [510, 636], "kinetic_energy_percent": {"O": 87}}, {"branches": 2, "range_cm-1": [664, 705], "kinetic_energy_percent": {"O": 79, "Si": 20}}, {"branches": 1, "range_cm-1": [864, 883], "kinetic_energy_percent": {"O": 89, "Si": 10}}, {"branches": 1, "range_cm-1": [901, 902], "kinetic_energy_percent": {"O": 100}}, {"branches": 5, "range_cm-1": [929, 1017], "kinetic_energy_percent": {"O": 62, "Si": 38}}, {"branches": 1, "range_cm-1": [1069, 1107], "kinetic_energy_percent": {"O": 80, "Si": 19}}], "zero_point_energy_meV_per_atom": 78.8, "vibrational_free_energy_meV_per_atom": {"50 K": 79, "100 K": 77, "200 K": 67, "298 K": 51, "600 K": -32, "1000 K": -196}, "vibrational_entropy_J_per_K_mol_atoms": {"50 K": 1.5, "100 K": 5.3, "200 K": 12.8, "298 K": 19.1, "600 K": 33.2, "1000 K": 45.0}, "isochoric_heat_capacity_J_per_K_mol_atoms": {"50 K": 3.3, "100 K": 7.9, "200 K": 13.9, "298 K": 17.5, "600 K": 22.2, "1000 K": 23.9}, "isochoric_specific_heat_at_298_K_J_per_g_K": 0.587, "mean_on_site_force_constant_N_per_m": {"Zn": 185, "Si": 760, "O": 299}, "rms_displacement_along_one_axis_at_298_K_Å": {"Zn": 0.091, "Si": 0.077, "O": 0.108}, "rms_displacement_along_one_axis_at_0_K_Å": {"Zn": 0.043, "Si": 0.042, "O": 0.061}, "rms_displacement_by_axis_at_298_K_Å": {"Zn": {"a": 0.091, "b": 0.09, "c": 0.092}, "Si": {"a": 0.08, "b": 0.074, "c": 0.075}, "O": {"a": 0.104, "b": 0.106, "c": 0.114}}}, "ground_state": {"method": "r²SCAN", "program": "dft", "energy_above_hull_meV_per_atom": 116, "magnetic_order": "none"}, "notes_on_the_results": {"notes": ["The zone's boundary is listed only where a wave doubles the cell. The softest mode there has 68% of its kinetic energy on Zn and 23% on O, and moves the atoms mostly along c."]}, "run_times": {"this_property": ["r²SCAN single point (16 atoms, 96 k-points): 14 s on 4 vCPUs (AMD EPYC).", "r²SCAN single point, 119 runs: from 7 s (16 atoms, 96 k-points) to 22 s (32 atoms, 48 k-points) on 16 vCPUs (AMD EPYC), summing to 27 min.", "r²SCAN DFPT permittivity and Born charges with their ground state (16 atoms, 72 k-points, further k-points of its own for the field's response): 14 s on 16 vCPUs (AMD EPYC).", "phonopy, phonon spectrum and thermal properties from given force constants (16 atoms): 5 s on 4 vCPUs (AMD EPYC).", "phonopy, phonon density of states from given force constants (16 atoms): 3 s on 4 vCPUs (AMD EPYC).", "phonopy, phonon dispersion from given force constants (16 atoms): 1 s on 4 vCPUs (AMD EPYC).", "Together these used 7.4 vCPU-hours."]}}